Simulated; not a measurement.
{"formula": "Al2O3", "space_group": "C2/m", "property": "shifts of the vibrations at Γ with pressure", "method": {"name": "harmonic modes at Γ, from force constants by perturbation theory in r²SCAN, in cells with 2% less and more volume, with the shape and atoms relaxed", "program": "The DFT code, with our own scripts for the modes and their slopes", "known_error": "In our tests on 14 insulators without moments, half of 62 measured slopes, all under 10 cm⁻¹ per GPa, were met within 0.4, and nine in ten within 1.1."}, "notes": ["A Grüneisen parameter is −d ln ν/d ln V, and a slope is that times the frequency over the bulk modulus, both at zero pressure and 0 K.", "Polar modes are taken at their transverse frequencies.", "In our tests, two codes' Grüneisen parameters differed by up to 0.15 for lines above 170 cm⁻¹, and mostly by up to 0.4 for those from 90 to 150, and none under 90 was compared.", "The cell's angles change too, so the axes' changes needn't add up to the volume's.", "The remaining notes are on the crystal's structure and ground state.", "A real form can lie above another if it is made at high pressure or temperature. DFT can also misrank two forms, as r²SCAN puts rutile above anatase, and hcp Co above bcc.", "The gap in r²SCAN is typically 20 to 30% too narrow, by our tests."], "values": {"highest_mode_slope_cm-1_per_GPa": 4.3, "highest_mode_gruneisen_parameter": 1.04, "least_gruneisen_parameter_of_modes_from_50_cm-1": -0.39, "modes": [{"frequency_cm-1": 198, "symmetry": "Bg", "allowed_in": "Raman", "gruneisen_parameter": -0.39, "slope_cm-1_per_GPa": -0.4, "kinetic_energy_and_motion": "Al 66%, O 34%"}, {"frequency_cm-1": 208, "symmetry": "Ag", "allowed_in": "Raman", "gruneisen_parameter": 0.64, "slope_cm-1_per_GPa": 0.7, "kinetic_energy_and_motion": "Al 76%, O 24%"}, {"frequency_cm-1": 243, "symmetry": "Bg", "allowed_in": "Raman", "gruneisen_parameter": 1.91, "slope_cm-1_per_GPa": 2.3, "kinetic_energy_and_motion": "Al 68%, O 32%"}, {"frequency_cm-1": 252, "symmetry": "Ag", "allowed_in": "Raman", "gruneisen_parameter": 0.34, "slope_cm-1_per_GPa": 0.4, "kinetic_energy_and_motion": "O 82%, Al 18%"}, {"frequency_cm-1": 276, "symmetry": "Au", "allowed_in": "infrared", "gruneisen_parameter": 0.06, "slope_cm-1_per_GPa": 0.1, "kinetic_energy_and_motion": "Al 75%, O 25%"}, {"frequency_cm-1": 298, "symmetry": "Ag", "allowed_in": "Raman", "gruneisen_parameter": 0.68, "slope_cm-1_per_GPa": 1.0, "kinetic_energy_and_motion": "Al 68%, O 32%"}, {"frequency_cm-1": 317, "symmetry": "Bu", "allowed_in": "infrared", "gruneisen_parameter": -0.36, "slope_cm-1_per_GPa": -0.6, "kinetic_energy_and_motion": "O 83%, Al 17%"}, {"frequency_cm-1": 350, "symmetry": "Au", "allowed_in": "infrared", "gruneisen_parameter": 1.95, "slope_cm-1_per_GPa": 3.3, "kinetic_energy_and_motion": "O 91%"}, {"frequency_cm-1": 360, "symmetry": "Bu", "allowed_in": "infrared", "gruneisen_parameter": 0.11, "slope_cm-1_per_GPa": 0.2, "kinetic_energy_and_motion": "O 84%, Al 16%"}, {"frequency_cm-1": 405, "symmetry": "Bg", "allowed_in": "Raman", "gruneisen_parameter": 1.27, "slope_cm-1_per_GPa": 2.5, "kinetic_energy_and_motion": "O 95%"}, {"frequency_cm-1": 449, "symmetry": "Ag", "allowed_in": "Raman", "gruneisen_parameter": 0.93, "slope_cm-1_per_GPa": 2.0, "kinetic_energy_and_motion": "O 72%, Al 28%"}, {"frequency_cm-1": 450, "symmetry": "Bu", "allowed_in": "infrared", "gruneisen_parameter": 1.07, "slope_cm-1_per_GPa": 2.4, "kinetic_energy_and_motion": "Al 82%, O 18%"}, {"frequency_cm-1": 460, "symmetry": "Ag", "allowed_in": "Raman", "gruneisen_parameter": 2.2, "slope_cm-1_per_GPa": 5.0, "kinetic_energy_and_motion": "O 67%, Al 33%; stretches Al–O"}, {"frequency_cm-1": 513, "symmetry": "Au", "allowed_in": "infrared", "gruneisen_parameter": 1.27, "slope_cm-1_per_GPa": 3.2, "kinetic_energy_and_motion": "O 69%, Al 31%; stretches Al–O"}, {"frequency_cm-1": 514, "symmetry": "Bu", "allowed_in": "infrared", "gruneisen_parameter": 1.68, "slope_cm-1_per_GPa": 4.2, "kinetic_energy_and_motion": "O 71%, Al 29%; stretches Al–O"}, {"frequency_cm-1": 531, "symmetry": "Bg", "allowed_in": "Raman", "gruneisen_parameter": 1.47, "slope_cm-1_per_GPa": 3.8, "kinetic_energy_and_motion": "O 73%, Al 27%; stretches Al–O"}, {"frequency_cm-1": 564, "symmetry": "Ag", "allowed_in": "Raman", "gruneisen_parameter": 1.46, "slope_cm-1_per_GPa": 4.0, "kinetic_energy_and_motion": "O 54%, Al 46%"}, {"frequency_cm-1": 583, "symmetry": "Bu", "allowed_in": "infrared", "gruneisen_parameter": 1.05, "slope_cm-1_per_GPa": 3.0, "kinetic_energy_and_motion": "Al 86%"}, {"frequency_cm-1": 624, "symmetry": "Ag", "allowed_in": "Raman", "gruneisen_parameter": 0.72, "slope_cm-1_per_GPa": 2.2, "kinetic_energy_and_motion": "Al 52%, O 48%"}, {"frequency_cm-1": 665, "symmetry": "Bu", "allowed_in": "infrared", "gruneisen_parameter": 1.92, "slope_cm-1_per_GPa": 6.2, "kinetic_energy_and_motion": "O 67%, Al 33%; stretches Al–O"}, {"frequency_cm-1": 742, "symmetry": "Ag", "allowed_in": "Raman", "gruneisen_parameter": 1.09, "slope_cm-1_per_GPa": 4.0, "kinetic_energy_and_motion": "O 75%, Al 25%; stretches Al–O"}, {"frequency_cm-1": 756, "symmetry": "Bu", "allowed_in": "infrared", "gruneisen_parameter": 1.1, "slope_cm-1_per_GPa": 4.1, "kinetic_energy_and_motion": "O 89%; stretches Al–O"}, {"frequency_cm-1": 761, "symmetry": "Ag", "allowed_in": "Raman", "gruneisen_parameter": 1.51, "slope_cm-1_per_GPa": 5.6, "kinetic_energy_and_motion": "O 64%, Al 36%; stretches Al–O"}, {"frequency_cm-1": 778, "symmetry": "Bg", "allowed_in": "Raman", "gruneisen_parameter": 0.99, "slope_cm-1_per_GPa": 3.8, "kinetic_energy_and_motion": "O 67%, Al 33%; stretches Al–O"}, {"frequency_cm-1": 785, "symmetry": "Au", "allowed_in": "infrared", "gruneisen_parameter": 0.99, "slope_cm-1_per_GPa": 3.8, "kinetic_energy_and_motion": "O 69%, Al 31%; stretches Al–O"}, {"frequency_cm-1": 827, "symmetry": "Bu", "allowed_in": "infrared", "gruneisen_parameter": 1.14, "slope_cm-1_per_GPa": 4.6, "kinetic_energy_and_motion": "O 80%, Al 20%; stretches Al–O"}, {"frequency_cm-1": 843, "symmetry": "Ag", "allowed_in": "Raman", "gruneisen_parameter": 1.04, "slope_cm-1_per_GPa": 4.3, "kinetic_energy_and_motion": "O 82%, Al 18%; stretches Al–O"}], "bulk_modulus_GPa": 204, "percent_change_of_axes_for_1_percent_of_volume": {"a": 0.42, "b": 0.31, "c": 0.27}}, "measured": ["Measured on Al2O3 (phase not stated): bulk modulus 251.2 GPa (adiabatic).", "Measured on Al2O3 (R-3c): bulk modulus 255 GPa.", "Measured on Al2O3 (R-3c): bulk modulus 250 GPa (ceramic, hot-pressed, density 3.92 g/cm3, ultrasonic velocity)."], "structure": {"cell": {"a": 11.809, "b": 2.91, "c": 5.62, "beta": 104.05}, "sites": [["Al", "4i", 0.0904, 0, 0.2957], ["Al", "4i", 0.342, 0, 0.1828], ["O", "4i", 0.1606, 0, 0.6089], ["O", "4i", 0.1735, 0, 0.067], ["O", "4i", 0.4952, 0, 0.7573]], "relaxed_in": "r²SCAN", "starting_structure": "a measured one from the Crystallography Open Database"}, "ground_state": {"method": "r²SCAN", "program": "dft", "energy_above_hull_meV_per_atom": 21, "magnetic_order": "none"}, "notes_on_the_results": {"notes": ["A separate calculation of its harmonic spectrum, by frozen waves, found no imaginary mode at its own wavevectors.", "The remaining notes are on the crystal's structure and ground state.", "The crystal lies 21 meV per atom above another structure of this formula, a measured one (COD 2300448) in space group R-3c."]}, "run_times": {"this_property": ["r²SCAN relaxation in a fixed cell, 7 runs (10 atoms, 450 k-points): from 7 s (2 steps) to 11 s (5 steps) on 16 vCPUs (AMD EPYC), summing to 67 s.", "r²SCAN DFPT Γ-point phonons with their ground state, 3 runs (10 atoms, 96 k-points): 7 to 10 s each on 16 vCPUs (AMD EPYC), summing to 26 s.", "Together these used 25 vCPU-minutes."]}}